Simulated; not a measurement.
{"formula": "Th2Pd", "space_group": "I4/mcm", "property": "relaxed structure and formation energy", "method": {"name": "r²SCAN", "program": "our DFT code", "known_error": "On alloys and other crystals with few anions or none in our tests, it missed measured formation enthalpies by 0.05 eV per atom and volumes by 1.5% on average. Its competing phases and elements may have used one too. Put on one zero, their energies agreed within 0.13 meV per atom in nine of ten, but about one magnetic run in fifty ended in another state."}, "notes": ["A learned potential took the relaxation's first steps, and DFT finished it. No distortion of lower symmetry was looked for, except any that an order of spins or orbitals brings, so the crystal may be unstable against one.", "The values with spin–orbit coupling rest on a further run, with no atom moved. All the others leave it out. In our tests on ThN and ThTe, the coupling raised the formation energy by 0.01 eV per atom in our DFT code, but by 0.06 and 0.03 in VASP.", "The hull is built from a list of measured and predicted phases of these elements, in the same method. Most of those were relaxed by a learned potential and then loosely by DFT, which in a few left the potential's cell as it was.", "In our tests the cohesive energies of 22 transition metals missed by 0.4 eV per atom on average, and a compound carries its elements' errors in proportion.", "In our tests the cohesive energies of Th to Cm missed by up to 1 eV per atom.", "The states at the Fermi level are averaged over about 0.1 eV.", "The formation energy is relative to fcc Th and fcc Pd (ferromagnetic in r²SCAN, unlike the real metal; the moments lower it by about 10 meV per atom).", "Thorium has no stable isotope, so this crystal is radioactive."], "values": {"formation_energy_eV_per_atom": -0.514, "energy_above_hull_meV_per_atom": 1, "cohesive_energy_eV_per_atom": 5.84, "band_gap_eV": 0.0, "states_at_fermi_level_per_eV_per_atom": 0.97, "unenhanced_sommerfeld_coefficient_mJ_per_K2_per_mol_of_atoms": 2.29, "density_g_per_cm3": 11.86, "volume_Å3_per_atom": 26.62, "magnetic_order": "none", "formation_energy_with_spin_orbit_eV_per_atom": -0.527, "band_gap_with_spin_orbit_eV": 0.0, "states_at_fermi_level_with_spin_orbit_per_eV_per_atom": 0.98, "dimensions_of_bonding": 3, "is_polar": false, "nearest_neighbours_Å": {"Pd–Pd": 2.98, "Th–Pd": 3.12}, "neighbours": {"Th": "4 Pd at 3.12 Å and 11 Th at 3.37 to 3.88 Å", "Pd": "2 Pd at 2.98 Å and 8 Th at 3.12 Å"}, "lowest_mixture_of_other_formulas": [{"formula": "Th7Pd3", "space_group": "P6_3mc", "share_of_atoms": 0.833, "formation_energy_eV_per_atom": -0.465, "structure_is_by_analogy": true}, {"formula": "ThPd", "space_group": "Pnma", "share_of_atoms": 0.167, "formation_energy_eV_per_atom": -0.765, "structure_is_from": "the Materials Project"}], "energy_above_that_mixture_meV_per_atom": 1}, "measured": ["Measured at an unlisted temperature: a = 7.330 Å and c = 5.930 Å (Thomson, Acta Crystallographica 17, 64, 1964; COD 2310191). The relaxed volume is 0.3% larger. In the measured cell, the relaxed fractional coordinates put every atom within 0.03 Å of its measured place.", "Measured: band gap 0 eV (C16, a metal, no gap).", "Measured: volume 26.48 Å³/atom (diffraction).", "Measured: volume 26.55 Å³/atom (diffraction)."], "structure": {"cell": {"a": 7.326, "c": 5.953}, "sites": [["Th", "8h", 0.1625, 0.6625, 0], ["Pd", "4a", 0, 0, 0.25]], "relaxed_in": "r²SCAN", "before_relaxation": {"source": "a measured one from the Crystallography Open Database", "space_group": "I4/mcm", "cell": {"a": 7.33, "c": 5.93}, "sites": [["Th", "8h", 0.16, 0.66, 0], ["Pd", "4a", 0, 0, 0.25]]}}, "notes_on_the_results": {"notes": ["Learned potentials relaxed some other structures of this formula and put them higher, and DFT didn't calculate them. The nearest is in space group I4/mmm, and is estimated to lie about 70 meV per atom higher.", "The relaxed crystal is itself among the listed phases, one from the Materials Project, and the Materials Project or the COD lists a sample in its space group.", "No lower state came from starting with parallel or opposed spins."]}, "run_times": {"relaxation_and_ground_state": ["Our DFT code, r²SCAN single point, 16 runs: from 6 s (6 atoms, 192 k-points, light settings) to 32 s (12 atoms, 96 k-points, spin-polarised, light settings) on 4 vCPUs (AMD EPYC), summing to 4.8 min.", "Our DFT code, r²SCAN single point (12 atoms, 108 k-points, spin-polarised, light settings): 19 s on 16 vCPUs (AMD EPYC).", "Our DFT code, r²SCAN relaxation (6 atoms, 256 k-points, 5 steps): 20 s on 4 vCPUs (AMD EPYC).", "Our DFT code, r²SCAN relaxation (6 atoms, 9×9×9 k-mesh, 4 steps): 12 s on 16 vCPUs (AMD EPYC).", "Our DFT code, r²SCAN single point with band energies (6 atoms, 7×7×7 k-mesh, bands at 146 k-points): 22 s on 4 vCPUs (AMD EPYC).", "Our DFT code, r²SCAN single point with density of states (6 atoms, 5×5×5 k-mesh, 10×10×10 k-mesh for the density of states): 12 s on 4 vCPUs (AMD EPYC).", "Our DFT code, r²SCAN+SOC single point with density of states (6 atoms, 5×5×5 k-mesh, 10×10×10 k-mesh for the density of states): 19 s on 16 vCPUs (AMD EPYC).", "Together these used 36 vCPU-minutes."]}}